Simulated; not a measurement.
{"formula": "HfRh3", "space_group": "Pm-3m", "property": "relaxed structure and ground state", "method": {"name": "AM05", "program": "VASP 6.6.1", "in_general": "The crystal is relaxed with density functional theory in VASP, a plane-wave PAW code, using AM05, a GGA functional, with spin. DFT starts from a learned potential's guess (PET-MAD or PET-OMat) where that lies near the starting structure, and from the starting structure too where the guess goes far. A few collinear magnetic orders are tried wherever a moment survives, and the relaxation keeps the starting symmetry unless such an order lowers it. All this is at 0 K, for perfectly ordered crystals, without zero-point energy, spin–orbit coupling, a Hubbard U or long-range dispersion forces. VASP gives the energies, forces and stresses, and our own optimiser moves the atoms and the cell, with the stress corrected for the finite cutoff."}, "structure": {"cell": {"a": 3.886}, "sites": [["Hf", "1a", 0, 0, 0], ["Rh", "3c", 0, 0.5, 0.5]], "relaxed_in": "AM05", "starting_structure": "a measured one from the Crystallography Open Database", "before_relaxation": {"space_group": "Pm-3m", "cell": {"a": 3.911}, "sites": [["Hf", "1a", 0, 0, 0], ["Rh", "3c", 0, 0.5, 0.5]]}}, "values": {"volume_Å3_per_atom": 14.67, "density_g_per_cm3": 13.78, "formation_energy_eV_per_atom": -0.734, "band_gap_eV": 0.0, "magnetic_order": "none"}, "measured": ["Measured at an unlisted temperature: a = 3.911 Å (Transactions of the American Institute of Mining, Metallurgical and Petroleum Engineers 215, 976, 1959; COD 1537856). The relaxed volume is 1.9% smaller."], "notes_on_the_results": {"notes": ["Relaxed HfRh₃: space group Pm-3m, 4 atoms in the primitive cell, 14.67 Å³ per atom, 13.78 g/cm³", "Neighbours: Hf has 12 Rh at 2.75 Å [cuboctahedron]. Rh has 4 Hf at 2.75 Å and 8 Rh at 2.75 Å [cuboctahedron]. The shortest Hf–Hf distance is 3.89 Å.", "Formation energy: −0.734 eV per atom, from hcp Hf (space group P6_3/mmc) and fcc Rh (space group Fm-3m).", "Magnetism: no moments. No lower state came from starting with parallel spins.", "Band gap (AM05): none, so it is a metal. The density of states at the Fermi level, averaged over about 0.1 eV, is 0.86 per eV per atom."]}, "run_times": {"this_calculation": ["VASP, AM05 single point, 3 runs (4 atoms, light settings): from 18 s (5×5×5 k-mesh, spin-polarised) to 35 s (500 k-points, spin-polarised) on 16 vCPUs, summing to 71 s.", "The learned potential PET-OMat, finite-difference Hessian to precondition DFT's relaxation, 2 runs (4 atoms): 7 s each on 4 vCPUs (AMD EPYC).", "VASP, AM05 relaxation, 2 runs (4 atoms, 3 steps): 65 s (500 k-points) and 67 s (2,048 k-points) on 16 vCPUs.", "VASP, AM05 single point with band energies (4 atoms, 686 k-points, bands at 85 k-points): 24 s on 16 vCPUs (AMD EPYC).", "Together these used 61 vCPU-minutes."]}}